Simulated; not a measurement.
{"formula": "La2RhGe3", "space_group": "Fmmm", "property": "electric field gradients and quadrupole couplings", "method": {"name": "r²SCAN", "program": "dft", "known_error": "In our tests on 74 crystals, 83 quadrupole couplings of various elements lay typically 10% from the measured ones, and within 25% four times in five, though small ones can be far off."}, "notes": ["The gradients are for atoms at rest. Vzz is the tensor's principal value of largest size. A coupling is the size of eQVzz/h, for the isotope's tabulated quadrupole moment Q (Stone, IAEA, INDC(NDS)-0833, 2021). A site's number counts its element's sites in the structure's order."], "caution": "Some of these results are doubtful; see the notes after them.", "structure": {"cell": {"a": 8.668, "b": 8.582, "c": 14.79}, "sites": [["La", "8f", 0.25, 0.25, 0.25], ["La", "8g", 0.2464, 0, 0], ["Rh", "8i", 0, 0, 0.1657], ["Ge", "8i", 0, 0, 0.3313], ["Ge", "16m", 0, 0.2484, 0.0845]], "relaxed_in": "r²SCAN", "starting_structure": "a calculated one from the Alexandria database"}, "values": {"sites": {"La1": {"Vzz_1e21_V_per_m2": -5.43, "asymmetry": 0.12, "Vzz_axis": "along a", "isotope": "139La", "quadrupole_coupling_size_MHz": 27.0, "highest_NQR_line_MHz": 5.79}, "La2": {"Vzz_1e21_V_per_m2": 1.14, "asymmetry": 0.98, "isotope": "139La", "quadrupole_coupling_size_MHz": 5.68, "highest_NQR_line_MHz": 1.09}, "Rh": {"Vzz_1e21_V_per_m2": 12.5, "asymmetry": 0.13}, "Ge1": {"Vzz_1e21_V_per_m2": 7.47, "asymmetry": 0.09, "isotope": "73Ge", "quadrupole_coupling_size_MHz": 35.4, "highest_NQR_line_MHz": 5.9}, "Ge2": {"Vzz_1e21_V_per_m2": 7.78, "asymmetry": 0.04, "isotope": "73Ge", "quadrupole_coupling_size_MHz": 36.9, "highest_NQR_line_MHz": 6.14}}}, "ground_state": {"method": "r²SCAN", "program": "dft", "energy_above_hull_meV_per_atom": 0, "magnetic_order": "none"}, "notes_on_the_results": {"notes": ["At Rh, Ge1 and Ge2, a coarser mesh of k-points may change the gradient by up to a quarter, or by 0.04 × 10²¹ V/m² where it is small.", "Where the asymmetry is near 1, Vzz's sign and axis say little."]}, "run_times": {"this_property": ["r²SCAN single point with electric field gradients, 2 runs (12 atoms): 10 s (360 k-points) and 15 s (720 k-points) on 16 vCPUs (AMD EPYC)."]}}